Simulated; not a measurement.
{"material": "amorphous Nb₀.₇Pr₀.₃O₁.₆N₀.₄ on GaN", "family": "amorphous insulators on GaN and silicon carbide", "design": {"channel": "GaN", "host": "Nb", "guest": "Pr", "share": 0.3, "nitrogen": 0.2}, "what": "one periodic stack of amorphous Nb₀.₇Pr₀.₃O₁.₆N₀.₄ and GaN(0001), with two interfaces", "formula": "Ga120Nb25Pr11H18N136O64", "method": "Quenched from the melt with the learned potential PET-MAD, and partly relaxed in r²SCAN (our DFT code) with the channel's inner planes held. The barriers use this stack's line-up, HSE06 edges for the channel, and dielectric-dependent PBE0 edges for the vibrating glass. The channel is two mirrored halves, whose backs are capped with hydrogen and face each other across a gap.", "check_against_measurements": {"summary": "Barriers for holes were compared with 18 photoemission values from three groups, mostly of simple oxides on GaN. A change of insulator within one group's values was 0.63 eV off, against 1.03 eV for predicting no change, but among the metal oxides alone it was hardly better than predicting no change. Barriers for electrons failed the same check (1.6 eV off, no better than no change), and oxynitrides, the interface's own dipole and the other properties are unchecked.", "properties": {"barrier for holes": {"bar": "missed, with an error in a change of 0.63 eV, where 0.5 was allowed and predicting no change gives 1.03", "least_change_taken_as_resolved": "0.65 eV"}}, "failed": {"barrier for electrons": "an error in a change of 1.63 eV, against a bar of 0.50 and 1.60 for predicting no change"}}, "known_limit": "Against 12 measured cases on GaN and SiC, ten of this method's conduction edges were within about 0.8 eV, as often high as low. MgO's was about 3 eV too low, and that of an oxide of Al and Ti 1.5 eV too high. So a change in the barrier for electrons between insulators was no better than predicting none. Where our DFT code holds a lanthanide's 4f shell in the core, it uses pslibrary's PAW files with an added f projector. That projector was set by agreement with VASP, so a repeat in VASP isn't wholly independent.", "caveats": ["The learned potential treated Pr as La. DFT has Pr with its 4f shell in the core, so the edges leave out any 4f levels.", "By our own rule, a cell is partly crystallised if its cations' strongest Bragg peak is over half a perfect crystal's. Glassy ones have 0.15 to 0.4 of it, and some lie between.", "The hybrid's gaps of these glasses can miss those of real films by about 2 eV either way. Silica's is 9.9 eV against a measured 8.9 (Afanas'ev and Stesmans, 2000), and MgO's barriers on GaN are 2.3 eV for holes and 0.1 for electrons, against a measured 1.2 and 2.8 (Supardan and colleagues, 2019)."], "quench_ps": 13.8, "partly_crystallised": false, "strongest_bragg_peak_of_the_cations": 0.199, "barriers_ev": {"electrons": 0.807, "holes": -0.077}, "r2scan_gap_at_one_k_point_ev": 2.07, "largest_force_left_ev_angstrom": 0.409, "structure_from_learned_potential": {"lattice_angstrom": [[9.567, 5.524, 0.0], [-9.567, 5.524, 0.0], [0.0, 0.0, 47.937]], "sites_fractional": [["Ga", 0.9991, 0.503, 0.5846], ["Ga", 0.1691, 0.8366, 0.5853], ["Ga", 0.0005, 0.9991, 0.5852], ["Ga", 0.167, 0.3361, 0.5854], ["Ga", 0.3372, 0.6715, 0.5832], ["Ga", 0.3364, 0.1704, 0.5871], ["Ga", 0.5033, 0.5001, 0.5861], ["Ga", 0.6664, 0.8311, 0.5852], ["Ga", 0.4989, 0.0016, 0.5859], ["Ga", 0.6681, 0.3326, 0.5848], ["Ga", 0.8351, 0.667, 0.5836], ["Ga", 0.8315, 0.1643, 0.5839], ["N", 0.1677, 0.6696, 0.5717], ["N", 0.3334, 0.0038, 0.5723], ["N", 0.1677, 0.1692, 0.5735], ["N", 0.3359, 0.5011, 0.5726], ["N", 0.503, 0.8373, 0.572], ["N", 0.4997, 0.3339, 0.5719], ["N", 0.6669, 0.6652, 0.5718], ["N", 0.8341, 0.9979, 0.5712], ["N", 0.6656, 0.1647, 0.5718], ["N", 0.834, 0.5, 0.5714], ["N", 0.0024, 0.8349, 0.5714], ["N", 0.9997, 0.3346, 0.5725], ["Ga", 0.1666, 0.6674, 0.5309], ["Ga", 0.3334, 0.0009, 0.5314], ["Ga", 0.1673, 0.1669, 0.5317], ["Ga", 0.3342, 0.4997, 0.5312], ["Ga", 0.5011, 0.8347, 0.531], ["Ga", 0.4995, 0.3332, 0.5314], ["Ga", 0.6663, 0.6662, 0.531], ["Ga", 0.8334, 0.9992, 0.5309], ["Ga", 0.6661, 0.1661, 0.531], ["Ga", 0.8332, 0.4997, 0.5308], ["Ga", 0.0007, 0.8339, 0.5309], ["Ga", 0.0, 0.3334, 0.5311], ["N", 0.0, 0.5, 0.5178], ["N", 0.1667, 0.8333, 0.5178], ["N", 0.0, 0.0, 0.5178], ["N", 0.1667, 0.3333, 0.5178], ["N", 0.3333, 0.6667, 0.5178], ["N", 0.3333, 0.1667, 0.5178], ["N", 0.5, 0.5, 0.5178], ["N", 0.6667, 0.8333, 0.5178], ["N", 0.5, 0.0, 0.5178], ["N", 0.6667, 0.3333, 0.5178], ["N", 0.8333, 0.6667, 0.5178], ["N", 0.8333, 0.1667, 0.5178], ["Ga", 0.0, 0.5, 0.4769], ["Ga", 0.1667, 0.8333, 0.4769], ["Ga", 0.0, 0.0, 0.4769], ["Ga", 0.1667, 0.3333, 0.4769], ["Ga", 0.3333, 0.6667, 0.4769], ["Ga", 0.3333, 0.1667, 0.4769], ["Ga", 0.5, 0.5, 0.4769], ["Ga", 0.6667, 0.8333, 0.4769], ["Ga", 0.5, 0.0, 0.4769], ["Ga", 0.6667, 0.3333, 0.4769], ["Ga", 0.8333, 0.6667, 0.4769], ["Ga", 0.8333, 0.1667, 0.4769], ["N", 0.1667, 0.6667, 0.4636], ["N", 0.3333, 1.0, 0.4636], ["N", 0.1667, 0.1667, 0.4636], ["N", 0.3333, 0.5, 0.4636], ["N", 0.5, 0.8333, 0.4636], ["N", 0.5, 0.3333, 0.4636], ["N", 0.6667, 0.6667, 0.4636], ["N", 0.8333, 1.0, 0.4636], ["N", 0.6667, 0.1667, 0.4636], ["N", 0.8333, 0.5, 0.4636], ["N", 0.0, 0.8333, 0.4636], ["N", 1.0, 0.3333, 0.4636], ["Ga", 0.1667, 0.6667, 0.4228], ["Ga", 0.3333, 1.0, 0.4228], ["Ga", 0.1667, 0.1667, 0.4228], ["Ga", 0.3333, 0.5, 0.4228], ["Ga", 0.5, 0.8333, 0.4228], ["Ga", 0.5, 0.3333, 0.4228], ["Ga", 0.6667, 0.6667, 0.4228], ["Ga", 0.8333, 1.0, 0.4228], ["Ga", 0.6667, 0.1667, 0.4228], ["Ga", 0.8333, 0.5, 0.4228], ["Ga", 0.0, 0.8333, 0.4228], ["Ga", 1.0, 0.3333, 0.4228], ["N", 0.0, 0.5, 0.4094], ["N", 0.1667, 0.8333, 0.4094], ["N", 0.0, 0.0, 0.4094], ["N", 0.1667, 0.3333, 0.4094], ["N", 0.3333, 0.6667, 0.4094], ["N", 0.3333, 0.1667, 0.4094], ["N", 0.5, 0.5, 0.4094], ["N", 0.6667, 0.8333, 0.4094], ["N", 0.5, 0.0, 0.4094], ["N", 0.6667, 0.3333, 0.4094], ["N", 0.8333, 0.6667, 0.4094], ["N", 0.8333, 0.1667, 0.4094], ["Ga", 0.0, 0.5, 0.3686], ["Ga", 0.1667, 0.8333, 0.3686], ["Ga", 0.0, 0.0, 0.3686], ["Ga", 0.1667, 0.3333, 0.3686], ["Ga", 0.3333, 0.6667, 0.3686], ["Ga", 0.3333, 0.1667, 0.3686], ["Ga", 0.5, 0.5, 0.3686], ["Ga", 0.6667, 0.8333, 0.3686], ["Ga", 0.5, 0.0, 0.3686], ["Ga", 0.6667, 0.3333, 0.3686], ["Ga", 0.8333, 0.6667, 0.3686], ["Ga", 0.8333, 0.1667, 0.3686], ["N", 0.1667, 0.6667, 0.3552], ["N", 0.3333, 1.0, 0.3552], ["N", 0.1667, 0.1667, 0.3552], ["N", 0.3333, 0.5, 0.3552], ["N", 0.5, 0.8333, 0.3552], ["N", 0.5, 0.3333, 0.3552], ["N", 0.6667, 0.6667, 0.3552], ["N", 0.8333, 1.0, 0.3552], ["N", 0.6667, 0.1667, 0.3552], ["N", 0.8333, 0.5, 0.3552], ["N", 0.0, 0.8333, 0.3552], ["N", 1.0, 0.3333, 0.3552], ["H", 0.3333, 1.0, 0.334], ["H", 0.1667, 0.1667, 0.334], ["H", 0.3333, 0.5, 0.334], ["H", 0.5, 0.8333, 0.334], ["H", 0.6667, 0.6667, 0.334], ["H", 0.6667, 0.1667, 0.334], ["H", 0.8333, 0.5, 0.334], ["H", 0.0, 0.8333, 0.334], ["H", 1.0, 0.3333, 0.334], ["Ga", 0.9989, 0.503, 0.9998], ["Ga", 0.1651, 0.8318, 0.0014], ["Ga", 0.9995, 0.0, 0.9977], ["Ga", 0.172, 0.3366, 0.9991], ["Ga", 0.3299, 0.6659, 0.0008], ["Ga", 0.3314, 0.1699, 0.0029], ["Ga", 0.4998, 0.5021, 0.0022], ["Ga", 0.6646, 0.8337, 0.0], ["Ga", 0.4987, 0.0001, 0.0012], ["Ga", 0.6662, 0.3355, 0.002], ["Ga", 0.8324, 0.6669, 0.0009], ["Ga", 0.8304, 0.1647, 0.9992], ["N", 0.1639, 0.6668, 0.0144], ["N", 0.3321, 0.0007, 0.0139], ["N", 0.1628, 0.1676, 0.0135], ["N", 0.333, 0.501, 0.0142], ["N", 0.4982, 0.8334, 0.013], ["N", 0.5002, 0.3351, 0.0143], ["N", 0.6673, 0.6689, 0.014], ["N", 0.8321, 1.0, 0.0124], ["N", 0.6664, 0.1671, 0.0137], ["N", 0.833, 0.5014, 0.0137], ["N", 0.9988, 0.834, 0.0129], ["N", 0.0002, 0.3333, 0.0112], ["Ga", 0.1663, 0.6666, 0.0546], ["Ga", 0.3332, 0.9997, 0.0546], ["Ga", 0.1651, 0.1666, 0.0542], ["Ga", 0.3328, 0.4998, 0.0546], ["Ga", 0.4999, 0.8331, 0.0542], ["Ga", 0.5003, 0.3337, 0.055], ["Ga", 0.6671, 0.6674, 0.0545], ["Ga", 0.8336, 0.0001, 0.0536], ["Ga", 0.6671, 0.1665, 0.0544], ["Ga", 0.834, 0.5007, 0.0545], ["Ga", 1.0, 0.8341, 0.054], ["Ga", 0.0003, 0.3332, 0.0533], ["N", 0.0, 0.5, 0.0675], ["N", 0.1667, 0.8333, 0.0675], ["N", 0.0, 0.0, 0.0675], ["N", 0.1667, 0.3333, 0.0675], ["N", 0.3333, 0.6667, 0.0675], ["N", 0.3333, 0.1667, 0.0675], ["N", 0.5, 0.5, 0.0675], ["N", 0.6667, 0.8333, 0.0675], ["N", 0.5, 0.0, 0.0675], ["N", 0.6667, 0.3333, 0.0675], ["N", 0.8333, 0.6667, 0.0675], ["N", 0.8333, 0.1667, 0.0675], ["Ga", 0.0, 0.5, 0.1084], ["Ga", 0.1667, 0.8333, 0.1084], ["Ga", 0.0, 0.0, 0.1084], ["Ga", 0.1667, 0.3333, 0.1084], ["Ga", 0.3333, 0.6667, 0.1084], ["Ga", 0.3333, 0.1667, 0.1084], ["Ga", 0.5, 0.5, 0.1084], ["Ga", 0.6667, 0.8333, 0.1084], ["Ga", 0.5, 0.0, 0.1084], ["Ga", 0.6667, 0.3333, 0.1084], ["Ga", 0.8333, 0.6667, 0.1084], ["Ga", 0.8333, 0.1667, 0.1084], ["N", 0.1667, 0.6667, 0.1217], ["N", 0.3333, 1.0, 0.1217], ["N", 0.1667, 0.1667, 0.1217], ["N", 0.3333, 0.5, 0.1217], ["N", 0.5, 0.8333, 0.1217], ["N", 0.5, 0.3333, 0.1217], ["N", 0.6667, 0.6667, 0.1217], ["N", 0.8333, 1.0, 0.1217], ["N", 0.6667, 0.1667, 0.1217], ["N", 0.8333, 0.5, 0.1217], ["N", 0.0, 0.8333, 0.1217], ["N", 1.0, 0.3333, 0.1217], ["Ga", 0.1667, 0.6667, 0.1625], ["Ga", 0.3333, 1.0, 0.1625], ["Ga", 0.1667, 0.1667, 0.1625], ["Ga", 0.3333, 0.5, 0.1625], ["Ga", 0.5, 0.8333, 0.1625], ["Ga", 0.5, 0.3333, 0.1625], ["Ga", 0.6667, 0.6667, 0.1625], ["Ga", 0.8333, 1.0, 0.1625], ["Ga", 0.6667, 0.1667, 0.1625], ["Ga", 0.8333, 0.5, 0.1625], ["Ga", 0.0, 0.8333, 0.1625], ["Ga", 1.0, 0.3333, 0.1625], ["N", 0.0, 0.5, 0.1759], ["N", 0.1667, 0.8333, 0.1759], ["N", 0.0, 0.0, 0.1759], ["N", 0.1667, 0.3333, 0.1759], ["N", 0.3333, 0.6667, 0.1759], ["N", 0.3333, 0.1667, 0.1759], ["N", 0.5, 0.5, 0.1759], ["N", 0.6667, 0.8333, 0.1759], ["N", 0.5, 0.0, 0.1759], ["N", 0.6667, 0.3333, 0.1759], ["N", 0.8333, 0.6667, 0.1759], ["N", 0.8333, 0.1667, 0.1759], ["Ga", 0.0, 0.5, 0.2167], ["Ga", 0.1667, 0.8333, 0.2167], ["Ga", 0.0, 0.0, 0.2167], ["Ga", 0.1667, 0.3333, 0.2167], ["Ga", 0.3333, 0.6667, 0.2167], ["Ga", 0.3333, 0.1667, 0.2167], ["Ga", 0.5, 0.5, 0.2167], ["Ga", 0.6667, 0.8333, 0.2167], ["Ga", 0.5, 0.0, 0.2167], ["Ga", 0.6667, 0.3333, 0.2167], ["Ga", 0.8333, 0.6667, 0.2167], ["Ga", 0.8333, 0.1667, 0.2167], ["N", 0.1667, 0.6667, 0.2301], ["N", 0.3333, 1.0, 0.2301], ["N", 0.1667, 0.1667, 0.2301], ["N", 0.3333, 0.5, 0.2301], ["N", 0.5, 0.8333, 0.2301], ["N", 0.5, 0.3333, 0.2301], ["N", 0.6667, 0.6667, 0.2301], ["N", 0.8333, 1.0, 0.2301], ["N", 0.6667, 0.1667, 0.2301], ["N", 0.8333, 0.5, 0.2301], ["N", 0.0, 0.8333, 0.2301], ["N", 1.0, 0.3333, 0.2301], ["H", 0.3333, 1.0, 0.2513], ["H", 0.1667, 0.1667, 0.2513], ["H", 0.3333, 0.5, 0.2513], ["H", 0.5, 0.8333, 0.2513], ["H", 0.6667, 0.6667, 0.2513], ["H", 0.6667, 0.1667, 0.2513], ["H", 0.8333, 0.5, 0.2513], ["H", 0.0, 0.8333, 0.2513], ["H", 1.0, 0.3333, 0.2513], ["O", 0.9829, 0.6316, 0.7994], ["O", 0.3415, 0.1847, 0.6265], ["O", 0.3322, 0.561, 0.9159], ["Nb", 0.8635, 0.9026, 0.814], ["N", 0.3058, 0.2957, 0.905], ["O", 0.8193, 0.6622, 0.9614], ["O", 0.8295, 0.813, 0.6657], ["O", 0.9428, 0.1002, 0.88], ["Nb", 0.466, 0.134, 0.8349], ["O", 0.6635, 0.5061, 0.6697], ["Pr", 0.2122, 0.4858, 0.8711], ["N", 0.2163, 0.997, 0.9116], ["Nb", 0.6604, 0.1874, 0.9424], ["O", 0.0653, 0.3777, 0.9165], ["Nb", 0.6417, 0.6639, 0.6522], ["O", 0.0043, 0.5251, 0.9613], ["Nb", 0.3559, 0.1672, 0.8896], ["O", 0.8526, 0.0768, 0.7329], ["O", 0.6525, 0.8102, 0.9612], ["Pr", 0.0275, 0.0175, 0.7427], ["O", 0.4748, 0.1635, 0.6695], ["N", 0.8214, 0.0505, 0.8216], ["O", 0.3519, 0.317, 0.7996], ["O", 0.4593, 0.9874, 0.6239], ["N", 0.1126, 0.3207, 0.707], ["O", 0.2067, 0.3545, 0.96], ["Nb", 0.8255, 0.9824, 0.6404], ["O", 0.5359, 0.4113, 0.7268], ["N", 0.5649, 0.816, 0.7361], ["N", 0.8154, 0.8768, 0.7749], ["O", 0.81, 0.7854, 0.9131], ["O", 0.5207, 0.5018, 0.6257], ["Pr", 0.9945, 0.1441, 0.9278], ["Nb", 0.9406, 0.1891, 0.8481], ["Nb", 0.1746, 0.5267, 0.6398], ["O", 0.225, 0.6171, 0.8348], ["O", 0.7353, 0.4215, 0.7678], ["O", 0.0318, 0.5973, 0.7227], ["Nb", 0.6727, 0.7331, 0.7521], ["O", 0.8632, 0.6817, 0.6222], ["Pr", 0.1594, 0.185, 0.6578], ["O", 0.7596, 0.4685, 0.8385], ["O", 0.0198, 0.5182, 0.6238], ["O", 0.9998, 0.0028, 0.96], ["Nb", 0.9136, 0.2213, 0.705], ["Nb", 0.9937, 0.8104, 0.6468], ["O", 0.787, 0.703, 0.7286], ["Nb", 0.7698, 0.3667, 0.875], ["O", 0.9002, 0.3349, 0.8024], ["Pr", 0.0035, 0.7511, 0.9234], ["O", 0.9081, 0.092, 0.6747], ["N", 0.6533, 0.3279, 0.6233], ["Nb", 0.2031, 0.1527, 0.8143], ["Nb", 0.1575, 0.7831, 0.7044], ["O", 0.1331, 0.2731, 0.8362], ["N", 0.9908, 0.9881, 0.626], ["Nb", 0.3608, 0.3762, 0.7153], ["Pr", 0.4851, 0.2516, 0.7669], ["Nb", 0.1316, 0.4894, 0.7326], ["Pr", 0.3573, 0.5449, 0.8034], ["O", 0.5112, 0.5086, 0.9637], ["Pr", 0.79, 0.4956, 0.7119], ["O", 0.8239, 0.3121, 0.6914], ["Nb", 0.4409, 0.86, 0.753], ["Nb", 0.6847, 0.6864, 0.941], ["N", 0.2834, 0.7349, 0.7289], ["N", 0.9141, 0.338, 0.8609], ["O", 0.0448, 0.9408, 0.8245], ["O", 0.1477, 0.6624, 0.9106], ["O", 0.8246, 0.5308, 0.8939], ["O", 0.557, 0.5925, 0.776], ["N", 0.3415, 0.8597, 0.6803], ["O", 0.1515, 0.9025, 0.7289], ["O", 0.3258, 0.6657, 0.6222], ["Nb", 0.3494, 0.9926, 0.6525], ["O", 0.7996, 0.1516, 0.9598], ["O", 0.605, 0.2241, 0.8072], ["O", 0.271, 0.2162, 0.7373], ["O", 0.1804, 0.8483, 0.9622], ["O", 0.7492, 0.2451, 0.9085], ["O", 0.3257, 0.1711, 0.964], ["O", 0.166, 0.9723, 0.67], ["O", 0.423, 0.9582, 0.8422], ["O", 0.5359, 0.0591, 0.7559], ["O", 0.4952, 0.0188, 0.9621], ["O", 0.5609, 0.5492, 0.914], ["O", 0.1645, 0.8516, 0.6247], ["O", 0.2974, 0.6459, 0.9637], ["Nb", 0.1505, 0.5453, 0.9376], ["Nb", 0.3831, 0.7048, 0.6941], ["N", 0.5562, 0.2522, 0.8692], ["O", 0.6765, 0.3324, 0.9629], ["O", 0.7392, 0.7515, 0.8346], ["O", 0.9967, 0.7004, 0.6777], ["O", 0.1821, 0.49, 0.7681], ["Nb", 0.8318, 0.4558, 0.8022], ["Nb", 0.3671, 0.4337, 0.9333], ["Nb", 0.5373, 0.3373, 0.647], ["O", 0.0701, 0.117, 0.7857], ["O", 0.4213, 0.5261, 0.85], ["O", 0.8232, 0.128, 0.6217], ["O", 0.483, 0.1438, 0.9208], ["N", 0.6682, 0.8133, 0.6249], ["N", 0.2076, 0.5696, 0.6787], ["Nb", 0.3176, 0.0223, 0.945], ["O", 0.3149, 0.0655, 0.8009], ["N", 0.2916, 0.1344, 0.8522], ["O", 0.3877, 0.7835, 0.7885], ["O", 0.9394, 0.3428, 0.7409], ["Pr", 0.2061, 0.7918, 0.8172], ["Pr", 0.7843, 0.1419, 0.7747], ["Pr", 0.6299, 0.5701, 0.8649], ["O", 0.3664, 0.343, 0.6778], ["N", 0.5307, 0.6901, 0.677], ["O", 0.3485, 0.5398, 0.7231], ["O", 0.1679, 0.3593, 0.6258]]}, "structure_after_r2scan": {"lattice_angstrom": [[9.567, 5.524, 0.0], [-9.567, 5.524, 0.0], [0.0, 0.0, 47.937]], "sites_fractional": [["Ga", 0.9972, 0.5012, 0.5844], ["Ga", 0.1666, 0.836, 0.5856], ["Ga", 0.9988, 0.9982, 0.5858], ["Ga", 0.1651, 0.3334, 0.5852], ["Ga", 0.3349, 0.6696, 0.5837], ["Ga", 0.3346, 0.1697, 0.5873], ["Ga", 0.502, 0.499, 0.5866], ["Ga", 0.6657, 0.8298, 0.5856], ["Ga", 0.4967, 1.0, 0.586], ["Ga", 0.6665, 0.3315, 0.5853], ["Ga", 0.8342, 0.6665, 0.5842], ["Ga", 0.8295, 0.1625, 0.5842], ["N", 0.1663, 0.669, 0.5718], ["N", 0.3316, 0.003, 0.5722], ["N", 0.1663, 0.1677, 0.5731], ["N", 0.3343, 0.4997, 0.5726], ["N", 0.5011, 0.8354, 0.5722], ["N", 0.4985, 0.3332, 0.572], ["N", 0.6659, 0.6636, 0.5718], ["N", 0.8326, 0.9968, 0.5712], ["N", 0.6639, 0.1635, 0.5718], ["N", 0.8324, 0.4994, 0.5715], ["N", 0.0006, 0.8342, 0.5715], ["N", 0.998, 0.3328, 0.5723], ["Ga", 0.1665, 0.6676, 0.5311], ["Ga", 0.3331, 0.001, 0.5316], ["Ga", 0.1669, 0.1665, 0.5318], ["Ga", 0.3341, 0.4996, 0.5315], ["Ga", 0.5009, 0.8345, 0.5313], ["Ga", 0.4993, 0.3332, 0.5316], ["Ga", 0.6663, 0.666, 0.5313], ["Ga", 0.8334, 0.9991, 0.5311], ["Ga", 0.6659, 0.166, 0.5312], ["Ga", 0.8329, 0.4998, 0.531], ["Ga", 0.0003, 0.8338, 0.5311], ["Ga", 0.9997, 0.3331, 0.5312], ["N", 0.0, 0.5, 0.5178], ["N", 0.1667, 0.8333, 0.5178], ["N", 0.0, 0.0, 0.5178], ["N", 0.1667, 0.3333, 0.5178], ["N", 0.3333, 0.6667, 0.5178], ["N", 0.3333, 0.1667, 0.5178], ["N", 0.5, 0.5, 0.5178], ["N", 0.6667, 0.8333, 0.5178], ["N", 0.5, 0.0, 0.5178], ["N", 0.6667, 0.3333, 0.5178], ["N", 0.8333, 0.6667, 0.5178], ["N", 0.8333, 0.1667, 0.5178], ["Ga", 0.0, 0.5, 0.4769], ["Ga", 0.1667, 0.8333, 0.4769], ["Ga", 0.0, 0.0, 0.4769], ["Ga", 0.1667, 0.3333, 0.4769], ["Ga", 0.3333, 0.6667, 0.4769], ["Ga", 0.3333, 0.1667, 0.4769], ["Ga", 0.5, 0.5, 0.4769], ["Ga", 0.6667, 0.8333, 0.4769], ["Ga", 0.5, 0.0, 0.4769], ["Ga", 0.6667, 0.3333, 0.4769], ["Ga", 0.8333, 0.6667, 0.4769], ["Ga", 0.8333, 0.1667, 0.4769], ["N", 0.1667, 0.6667, 0.4636], ["N", 0.3333, 1.0, 0.4636], ["N", 0.1667, 0.1667, 0.4636], ["N", 0.3333, 0.5, 0.4636], ["N", 0.5, 0.8333, 0.4636], ["N", 0.5, 0.3333, 0.4636], ["N", 0.6667, 0.6667, 0.4636], ["N", 0.8333, 1.0, 0.4636], ["N", 0.6667, 0.1667, 0.4636], ["N", 0.8333, 0.5, 0.4636], ["N", 0.0, 0.8333, 0.4636], ["N", 1.0, 0.3333, 0.4636], ["Ga", 0.1667, 0.6667, 0.4228], ["Ga", 0.3333, 1.0, 0.4228], ["Ga", 0.1667, 0.1667, 0.4228], ["Ga", 0.3333, 0.5, 0.4228], ["Ga", 0.5, 0.8333, 0.4228], ["Ga", 0.5, 0.3333, 0.4228], ["Ga", 0.6667, 0.6667, 0.4228], ["Ga", 0.8333, 1.0, 0.4228], ["Ga", 0.6667, 0.1667, 0.4228], ["Ga", 0.8333, 0.5, 0.4228], ["Ga", 0.0, 0.8333, 0.4228], ["Ga", 1.0, 0.3333, 0.4228], ["N", 0.0, 0.5, 0.4094], ["N", 0.1667, 0.8333, 0.4094], ["N", 0.0, 0.0, 0.4094], ["N", 0.1667, 0.3333, 0.4094], ["N", 0.3333, 0.6667, 0.4094], ["N", 0.3333, 0.1667, 0.4094], ["N", 0.5, 0.5, 0.4094], ["N", 0.6667, 0.8333, 0.4094], ["N", 0.5, 0.0, 0.4094], ["N", 0.6667, 0.3333, 0.4094], ["N", 0.8333, 0.6667, 0.4094], ["N", 0.8333, 0.1667, 0.4094], ["Ga", 0.0, 0.5, 0.3686], ["Ga", 0.1667, 0.8333, 0.3686], ["Ga", 0.0, 0.0, 0.3686], ["Ga", 0.1667, 0.3333, 0.3686], ["Ga", 0.3333, 0.6667, 0.3686], ["Ga", 0.3333, 0.1667, 0.3686], ["Ga", 0.5, 0.5, 0.3686], ["Ga", 0.6667, 0.8333, 0.3686], ["Ga", 0.5, 0.0, 0.3686], ["Ga", 0.6667, 0.3333, 0.3686], ["Ga", 0.8333, 0.6667, 0.3686], ["Ga", 0.8333, 0.1667, 0.3686], ["N", 0.1667, 0.6667, 0.3552], ["N", 0.3333, 1.0, 0.3552], ["N", 0.1667, 0.1667, 0.3552], ["N", 0.3333, 0.5, 0.3552], ["N", 0.5, 0.8333, 0.3552], ["N", 0.5, 0.3333, 0.3552], ["N", 0.6667, 0.6667, 0.3552], ["N", 0.8333, 1.0, 0.3552], ["N", 0.6667, 0.1667, 0.3552], ["N", 0.8333, 0.5, 0.3552], ["N", 0.0, 0.8333, 0.3552], ["N", 1.0, 0.3333, 0.3552], ["H", 0.3333, 1.0, 0.334], ["H", 0.1667, 0.1667, 0.334], ["H", 0.3333, 0.5, 0.334], ["H", 0.5, 0.8333, 0.334], ["H", 0.6667, 0.6667, 0.334], ["H", 0.6667, 0.1667, 0.334], ["H", 0.8333, 0.5, 0.334], ["H", 0.0, 0.8333, 0.334], ["H", 1.0, 0.3333, 0.334], ["Ga", 0.0006, 0.5026, 0.9994], ["Ga", 0.1666, 0.832, 0.001], ["Ga", 0.0007, 0.9995, 0.9969], ["Ga", 0.1731, 0.3366, 0.9985], ["Ga", 0.3307, 0.6653, 0.0001], ["Ga", 0.3324, 0.169, 0.0022], ["Ga", 0.5014, 0.5018, 0.0015], ["Ga", 0.6657, 0.8326, 0.9994], ["Ga", 0.5007, 0.9998, 0.001], ["Ga", 0.6673, 0.335, 0.0017], ["Ga", 0.8343, 0.667, 0.0003], ["Ga", 0.8324, 0.1644, 0.9987], ["N", 0.1655, 0.6667, 0.0141], ["N", 0.3339, 0.0005, 0.0139], ["N", 0.1643, 0.1674, 0.0131], ["N", 0.3345, 0.5007, 0.0139], ["N", 0.4995, 0.8325, 0.0129], ["N", 0.5011, 0.3345, 0.0141], ["N", 0.6691, 0.6685, 0.0137], ["N", 0.8331, 0.9993, 0.0122], ["N", 0.6685, 0.1672, 0.0136], ["N", 0.8344, 0.5013, 0.0134], ["N", 0.0003, 0.8339, 0.0128], ["N", 0.0016, 0.3333, 0.0113], ["Ga", 0.1664, 0.6666, 0.0543], ["Ga", 0.3334, 0.9998, 0.0544], ["Ga", 0.1652, 0.1666, 0.0537], ["Ga", 0.3329, 0.4997, 0.0542], ["Ga", 0.5, 0.8329, 0.0539], ["Ga", 0.5002, 0.3337, 0.0547], ["Ga", 0.6673, 0.6674, 0.0542], ["Ga", 0.8337, 0.9999, 0.0532], ["Ga", 0.6674, 0.1665, 0.0542], ["Ga", 0.8341, 0.5008, 0.0542], ["Ga", 1.0, 0.834, 0.0537], ["Ga", 0.0004, 0.3332, 0.0531], ["N", 0.0, 0.5, 0.0675], ["N", 0.1667, 0.8333, 0.0675], ["N", 0.0, 0.0, 0.0675], ["N", 0.1667, 0.3333, 0.0675], ["N", 0.3333, 0.6667, 0.0675], ["N", 0.3333, 0.1667, 0.0675], ["N", 0.5, 0.5, 0.0675], ["N", 0.6667, 0.8333, 0.0675], ["N", 0.5, 0.0, 0.0675], ["N", 0.6667, 0.3333, 0.0675], ["N", 0.8333, 0.6667, 0.0675], ["N", 0.8333, 0.1667, 0.0675], ["Ga", 0.0, 0.5, 0.1084], ["Ga", 0.1667, 0.8333, 0.1084], ["Ga", 0.0, 0.0, 0.1084], ["Ga", 0.1667, 0.3333, 0.1084], ["Ga", 0.3333, 0.6667, 0.1084], ["Ga", 0.3333, 0.1667, 0.1084], ["Ga", 0.5, 0.5, 0.1084], ["Ga", 0.6667, 0.8333, 0.1084], ["Ga", 0.5, 0.0, 0.1084], ["Ga", 0.6667, 0.3333, 0.1084], ["Ga", 0.8333, 0.6667, 0.1084], ["Ga", 0.8333, 0.1667, 0.1084], ["N", 0.1667, 0.6667, 0.1217], ["N", 0.3333, 1.0, 0.1217], ["N", 0.1667, 0.1667, 0.1217], ["N", 0.3333, 0.5, 0.1217], ["N", 0.5, 0.8333, 0.1217], ["N", 0.5, 0.3333, 0.1217], ["N", 0.6667, 0.6667, 0.1217], ["N", 0.8333, 1.0, 0.1217], ["N", 0.6667, 0.1667, 0.1217], ["N", 0.8333, 0.5, 0.1217], ["N", 0.0, 0.8333, 0.1217], ["N", 1.0, 0.3333, 0.1217], ["Ga", 0.1667, 0.6667, 0.1625], ["Ga", 0.3333, 1.0, 0.1625], ["Ga", 0.1667, 0.1667, 0.1625], ["Ga", 0.3333, 0.5, 0.1625], ["Ga", 0.5, 0.8333, 0.1625], ["Ga", 0.5, 0.3333, 0.1625], ["Ga", 0.6667, 0.6667, 0.1625], ["Ga", 0.8333, 1.0, 0.1625], ["Ga", 0.6667, 0.1667, 0.1625], ["Ga", 0.8333, 0.5, 0.1625], ["Ga", 0.0, 0.8333, 0.1625], ["Ga", 1.0, 0.3333, 0.1625], ["N", 0.0, 0.5, 0.1759], ["N", 0.1667, 0.8333, 0.1759], ["N", 0.0, 0.0, 0.1759], ["N", 0.1667, 0.3333, 0.1759], ["N", 0.3333, 0.6667, 0.1759], ["N", 0.3333, 0.1667, 0.1759], ["N", 0.5, 0.5, 0.1759], ["N", 0.6667, 0.8333, 0.1759], ["N", 0.5, 0.0, 0.1759], ["N", 0.6667, 0.3333, 0.1759], ["N", 0.8333, 0.6667, 0.1759], ["N", 0.8333, 0.1667, 0.1759], ["Ga", 0.0, 0.5, 0.2167], ["Ga", 0.1667, 0.8333, 0.2167], ["Ga", 0.0, 0.0, 0.2167], ["Ga", 0.1667, 0.3333, 0.2167], ["Ga", 0.3333, 0.6667, 0.2167], ["Ga", 0.3333, 0.1667, 0.2167], ["Ga", 0.5, 0.5, 0.2167], ["Ga", 0.6667, 0.8333, 0.2167], ["Ga", 0.5, 0.0, 0.2167], ["Ga", 0.6667, 0.3333, 0.2167], ["Ga", 0.8333, 0.6667, 0.2167], ["Ga", 0.8333, 0.1667, 0.2167], ["N", 0.1667, 0.6667, 0.2301], ["N", 0.3333, 1.0, 0.2301], ["N", 0.1667, 0.1667, 0.2301], ["N", 0.3333, 0.5, 0.2301], ["N", 0.5, 0.8333, 0.2301], ["N", 0.5, 0.3333, 0.2301], ["N", 0.6667, 0.6667, 0.2301], ["N", 0.8333, 1.0, 0.2301], ["N", 0.6667, 0.1667, 0.2301], ["N", 0.8333, 0.5, 0.2301], ["N", 0.0, 0.8333, 0.2301], ["N", 1.0, 0.3333, 0.2301], ["H", 0.3333, 1.0, 0.2513], ["H", 0.1667, 0.1667, 0.2513], ["H", 0.3333, 0.5, 0.2513], ["H", 0.5, 0.8333, 0.2513], ["H", 0.6667, 0.6667, 0.2513], ["H", 0.6667, 0.1667, 0.2513], ["H", 0.8333, 0.5, 0.2513], ["H", 0.0, 0.8333, 0.2513], ["H", 1.0, 0.3333, 0.2513], ["O", 0.9909, 0.6593, 0.7985], ["O", 0.337, 0.1851, 0.6264], ["O", 0.3343, 0.5612, 0.9151], ["Nb", 0.8879, 0.9199, 0.8134], ["N", 0.3059, 0.2906, 0.9064], ["O", 0.825, 0.6642, 0.9608], ["O", 0.8289, 0.8168, 0.6661], ["O", 0.9199, 0.0897, 0.8824], ["Nb", 0.4801, 0.1431, 0.8349], ["O", 0.6596, 0.504, 0.6697], ["Pr", 0.2207, 0.4916, 0.8702], ["N", 0.2247, 0.9922, 0.9112], ["Nb", 0.6665, 0.1898, 0.9419], ["O", 0.0708, 0.3828, 0.9148], ["Nb", 0.6389, 0.6614, 0.6526], ["O", 0.0082, 0.5209, 0.9611], ["Nb", 0.3656, 0.1686, 0.8905], ["O", 0.8535, 0.0812, 0.7358], ["O", 0.6548, 0.8078, 0.9607], ["Pr", 0.0459, 0.045, 0.7449], ["O", 0.471, 0.1561, 0.669], ["N", 0.837, 0.0672, 0.8194], ["O", 0.3605, 0.334, 0.802], ["O", 0.4522, 0.9821, 0.6235], ["N", 0.12, 0.3018, 0.7099], ["O", 0.2024, 0.3521, 0.9595], ["Nb", 0.8235, 0.9834, 0.6413], ["O", 0.5385, 0.4106, 0.7263], ["N", 0.5841, 0.8309, 0.7436], ["N", 0.848, 0.8668, 0.7751], ["O", 0.8067, 0.7794, 0.9114], ["O", 0.5167, 0.4996, 0.6258], ["Pr", 0.9984, 0.1527, 0.9281], ["Nb", 0.9383, 0.1869, 0.8502], ["Nb", 0.165, 0.5155, 0.6395], ["O", 0.2337, 0.6292, 0.8347], ["O", 0.7436, 0.4304, 0.7663], ["O", 0.0373, 0.6011, 0.7244], ["Nb", 0.6894, 0.7364, 0.7541], ["O", 0.8621, 0.6839, 0.6226], ["Pr", 0.1542, 0.1848, 0.6595], ["O", 0.7658, 0.4859, 0.8382], ["O", 0.0115, 0.51, 0.6234], ["O", 0.0002, 0.9995, 0.9594], ["Nb", 0.9175, 0.2185, 0.7074], ["Nb", 0.9894, 0.8116, 0.6482], ["O", 0.7763, 0.6956, 0.7261], ["Nb", 0.7766, 0.3788, 0.8747], ["O", 0.9167, 0.371, 0.8016], ["Pr", 0.0069, 0.7549, 0.9234], ["O", 0.9087, 0.0951, 0.6754], ["N", 0.6469, 0.3253, 0.6234], ["Nb", 0.2181, 0.1694, 0.8177], ["Nb", 0.1518, 0.7832, 0.706], ["O", 0.1355, 0.2707, 0.8413], ["N", 0.9881, 0.9924, 0.626], ["Nb", 0.3603, 0.3742, 0.7161], ["Pr", 0.4927, 0.2685, 0.7686], ["Nb", 0.1421, 0.4936, 0.7341], ["Pr", 0.3818, 0.5751, 0.8046], ["O", 0.515, 0.5069, 0.9633], ["Pr", 0.7886, 0.4968, 0.7129], ["O", 0.8235, 0.3075, 0.6955], ["Nb", 0.4487, 0.8723, 0.7529], ["Nb", 0.6871, 0.6841, 0.9404], ["N", 0.2933, 0.7405, 0.7272], ["N", 0.9134, 0.3411, 0.8599], ["O", 0.0638, 0.9508, 0.8269], ["O", 0.1514, 0.6659, 0.9103], ["O", 0.8361, 0.547, 0.893], ["O", 0.5724, 0.5931, 0.7776], ["N", 0.3222, 0.8476, 0.6783], ["O", 0.1458, 0.9075, 0.7291], ["O", 0.318, 0.6562, 0.6225], ["Nb", 0.3413, 0.9879, 0.6519], ["O", 0.8085, 0.1544, 0.9593], ["O", 0.6217, 0.2342, 0.8073], ["O", 0.2865, 0.2216, 0.7412], ["O", 0.1812, 0.8462, 0.9621], ["O", 0.7597, 0.2647, 0.9095], ["O", 0.3296, 0.1668, 0.9636], ["O", 0.159, 0.9734, 0.6695], ["O", 0.4374, 0.9684, 0.8426], ["O", 0.5398, 0.0724, 0.7559], ["O", 0.501, 0.0178, 0.9622], ["O", 0.5617, 0.5483, 0.9135], ["O", 0.1582, 0.8522, 0.6244], ["O", 0.3042, 0.6448, 0.963], ["Nb", 0.1547, 0.5473, 0.9367], ["Nb", 0.368, 0.6951, 0.6916], ["N", 0.5661, 0.261, 0.8695], ["O", 0.6762, 0.3305, 0.9629], ["O", 0.7579, 0.775, 0.8346], ["O", 0.9921, 0.6984, 0.6786], ["O", 0.2034, 0.5038, 0.7686], ["Nb", 0.8415, 0.483, 0.8015], ["Nb", 0.3679, 0.4334, 0.9331], ["Nb", 0.5323, 0.3322, 0.6476], ["O", 0.0809, 0.1234, 0.7894], ["O", 0.4366, 0.5437, 0.8503], ["O", 0.8171, 0.1252, 0.6218], ["O", 0.4904, 0.1356, 0.92], ["N", 0.6692, 0.8127, 0.6248], ["N", 0.1938, 0.5475, 0.6786], ["Nb", 0.3235, 0.0177, 0.9448], ["O", 0.332, 0.0834, 0.8023], ["N", 0.3041, 0.1418, 0.8533], ["O", 0.3828, 0.7979, 0.7882], ["O", 0.9552, 0.3491, 0.7427], ["Pr", 0.2143, 0.8077, 0.8178], ["Pr", 0.7842, 0.17, 0.7766], ["Pr", 0.6534, 0.5973, 0.8658], ["O", 0.3664, 0.3357, 0.6788], ["N", 0.5263, 0.6909, 0.6761], ["O", 0.3517, 0.5422, 0.7217], ["O", 0.1603, 0.3493, 0.6254]]}, "definitions": "The barrier for holes is the channel's valence edge less the insulator's, and that for electrons is the insulator's conduction edge less the channel's. By our own rule, the glass's valence edge passes over one filled level for every 20 anions, which in oxides usually puts it 0.2 to 0.7 eV under the highest, and with nitrogen can put it further. Its conduction edge passes over up to as many empty levels that are spread over fewer than ten atoms.", "run_times": ["r²SCAN and HSE06 on the channel's crystal in our DFT code (4 atoms): 11 s on 16 vCPUs (Intel Xeon).", "melt, quench and vibrations of the glass with PET-MAD, 6 runs (99 atoms): 1,165 to 1,308 s each on 4 vCPUs (Intel Xeon).", "r²SCAN relaxation of the glass in our DFT code, 6 runs (99 atoms): 450 to 1,407 s each on 16 vCPUs (Intel Xeon).", "levels of the glass in our DFT code, once with HSE06 and twice with dielectric-dependent PBE0, 6 runs (99 atoms): 396 to 777 s each on 16 vCPUs (Intel Xeon).", "melt and quench of the insulator on the channel with PET-MAD, 10 runs (284 atoms): 642 to 2,291 s each on 16 vCPUs (AMD EPYC, Intel Xeon).", "r²SCAN relaxation of the stack in our DFT code, 10 runs (374 atoms): 693 to 1,370 s each on 16 vCPUs (Intel Xeon)."]}